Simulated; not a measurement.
{"formula": "Tl3AgMn2Se6", "space_group": "C2/m", "property": "orbital make-up of the electronic states", "method": {"name": "r²SCAN, with Löwdin's projections of the states", "program": "our DFT code", "known_error": "In our tests on 61 crystals, our DFT code and VASP agreed within 0.05 eV on a centre and 1 point on a share nine times in ten, but another choice of orbitals often changes a share by 10 to 60% of itself, and typically moves a centre by 0.1 eV, or by 0.3 for an early metal's d and 0.7 for a metal's p."}, "notes": ["Our DFT code projects the states on free atoms' orbitals, made orthogonal by Löwdin's method, and our own script averages over energy, so counts and shares are approximate.", "A shell's centre is the mean energy of the middle 80% of its filled states, over all its element's atoms, and its marks are the means around their 10% and 90% points. Its count includes its share of the bonds, so a formally empty shell has one too.", "Energies are from the Fermi level, and states are counted down to −12 eV, or −17 for Tl 6s, Tl 6p and Se 4p. A shell may have gaps between its marks, so its centre is a mean and needn't be a level. Weight in a distant band can pull a mark far out, and the centre too.", "Densities of states are of both spins, and are converged to about 5%, except beside narrow peaks and in dips. Those at the Fermi level are averaged over about 0.1 eV, so beside a steep edge they take in its tail.", "The rest of the states lies in shells that aren't named, such as most elements' outer s, or in no orbital, as between the atoms. Most metals' empty p shells aren't projected on, so their neighbours' counts and shares take in part of that weight.", "These states are calculated without spin–orbit coupling, which would split Se 4p and Tl 6p.", "The remaining notes are on the crystal's structure and ground state.", "Without a U, r²SCAN can turn an insulating sulfide or selenide with moments into a metal, as r²SCAN did GaV₄S₈ in our tests, though most such metals had no gap in HSE06 either.", "r²SCAN can give a metal moments that are too large, or that the real one lacks, and can choose the wrong order."], "values": {"filled_shells": {"Tl 6s": {"electrons_per_atom": 1.8, "centre_eV": -4.94, "lower_mark_eV": -6.7, "upper_mark_eV": -1.2}, "Tl 6p": {"electrons_per_atom": 1.1, "centre_eV": null, "lower_mark_eV": null, "upper_mark_eV": -0.7}, "Ag 4d": {"electrons_per_atom": 9.7, "centre_eV": -3.81, "lower_mark_eV": -4.6, "upper_mark_eV": -2.2}, "Mn 3d": {"electrons_per_atom": 5.3, "centre_eV": -3.37, "lower_mark_eV": -4.4, "upper_mark_eV": -1.6}, "Se 4p": {"electrons_per_atom": 4.6, "centre_eV": -2.81, "lower_mark_eV": -5.3, "upper_mark_eV": -0.7}}, "states_at_the_fermi_level_per_eV_per_atom": 0.45, "mean_states_per_eV_per_atom_in_ranges_from_the_fermi_level": {"−1.5 to 0 eV": 0.53, "−0.3 to 0 eV": 0.52, "0 to 0.3 eV": 0.38, "0 to 1.5 eV": 0.22}, "shares_at_the_fermi_level_percent": {"Se 4p": 63, "Mn 3d": 13, "Tl 6s": 8, "Tl 6p": 7, "Ag 4d": 6, "the rest": 4}, "states_at_the_fermi_level_per_eV_per_atom_of_its_element": {"Tl 6s": 0.14, "Tl 6p": 0.12, "Ag 4d": 0.33, "Mn 3d": 0.34, "Se 4p": 0.56}}, "structure": {"cell": {"a": 6.786, "b": 11.792, "c": 7.531, "beta": 107.3}, "sites": [["Tl", "2a", 0, 0, 0], ["Tl", "4g", 0, 0.3415, 0], ["Ag", "2d", 0, 0.5, 0.5], ["Mn", "4h", 0, 0.1685, 0.5], ["Se", "4i", 0.2064, 0, 0.6813], ["Se", "8j", 0.2443, 0.3204, 0.6964]], "relaxed_in": "r²SCAN", "starting_structure": "a calculated one from the Alexandria database"}, "ground_state": {"method": "r²SCAN", "program": "our DFT code", "energy_above_hull_meV_per_atom": 40, "magnetic_order": "ferromagnetic"}, "notes_on_the_results": {"notes": ["Part of Tl 6p lies far down, among the s bands, which pull its lower mark down to −13.2 eV, and can pull its centre too, which comes out at −5.10 eV, so neither is given as a value.", "Within 1.5 eV of the Fermi level the density of states, per eV and atom and averaged over about 0.1 eV, is highest (0.65) at the lower end of that range. Unaveraged, it is under 0.002, as in a gap or a very light band, from about +1.23 to +1.53 eV."]}, "run_times": {"this_property": ["Our DFT code, r²SCAN single point with density of states (12 atoms, 180 k-points, 1,296-point k-mesh for the density of states, spin-polarised): 3.3 min on 16 vCPUs (Intel Xeon)."]}}